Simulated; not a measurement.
{"formula": "Y2BiO2", "space_group": "I4/mmm", "property": "Bader charges", "method": {"name": "r²SCAN, with Bader's analysis of the density", "program": "our DFT code", "known_error": "In our tests on over 100 crystals, our DFT code's and VASP's mean charges of an element differed by 0.01 e in the median, and by about 0.3 e at most, in perchlorates, where our DFT code's match a calculation with all the electrons."}, "notes": ["A Bader charge is not an oxidation state: in a salt it's usually smaller, and in an alloy it also counts how the atoms share the space.", "Our own script averages the atoms' charges, and gives any maximum of the density on a bond between two like atoms of a non-metal or metalloid to those atoms.", "Electrons between the atoms, as in an electride, count as an atom's unless the density has a maximum there.", "The values leave out spin–orbit coupling."], "values": {"mean_charges_e": {"Y": 2.08, "Bi": -1.28, "O": -1.44}, "mean_basin_volumes_Å3": {"Y": 14.4, "Bi": 45.2, "O": 13.5}}, "structure": {"cell": {"a": 3.869, "c": 13.49}, "sites": [["Y", "4e", 0, 0, 0.3314], ["Bi", "2a", 0, 0, 0], ["O", "4d", 0, 0.5, 0.25]], "relaxed_in": "r²SCAN", "starting_structure": "a calculated one from the Materials Project"}, "ground_state": {"method": "r²SCAN", "program": "our DFT code", "energy_above_hull_meV_per_atom": 0, "magnetic_order": "none"}, "run_times": {"this_property": ["Our DFT code, r²SCAN single point with Bader charges (5 atoms, 972 k-points): 7 s on 4 vCPUs (AMD EPYC)."]}}